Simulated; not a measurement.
{"formula": "Cs3MnF7", "space_group": "P4/mbm", "property": "surface energy and band edges", "of": {"face": "(1 0 1)", "terminations": ["F (out of CsF), with F at 0.81 Å, F at 1.08 Å, CsMn (out of CsMnF) at 1.58 Å and F at 2.07 Å beneath it as cut", "F (out of CsMnF), with CsF at 0.94 Å, Cs (out of CsF) at 1.54 Å and F at 1.73 Å beneath it as cut"]}, "method": {"name": "r²SCAN+U (U = 1.7 eV on Mn) on a slab", "program": "dft"}, "notes": ["The cut isn't flat, but goes round some atoms.", "The cut breaks 29.9 Cs–F (2.99 to 3.63 Å) bonds per nm², for the two new faces together.", "The slab's two sides differ, so its energy and stress are their means, and any pair of numbers is in the order of the terminations.", "With a U, the d or f electrons at a face may have several states, and no other was sought.", "The slab is bare and stoichiometric. A learned potential (PET-OMat) chose its cut and starting positions, from which r²SCAN+U relaxed it, with its middle held.", "The remaining notes are on the crystal's structure and ground state.", "In our tests on five chlorides and bromides, the gap in r²SCAN with a U was up to 1.5 eV too narrow. We have tested no fluoride, whose gap may be several eV too narrow.", "r²SCAN+U can choose the wrong magnetic order, or give one to a crystal that really has none."], "caution": "Some of these results are doubtful; see the notes after them.", "values": {"mean_surface_energy_J_per_m2": null, "ionisation_energy_eV": null, "electron_affinity_eV": null}, "structure": {"cell": {"a": 8.337, "c": 6.24}, "sites": [["Cs", "2a", 0, 0, 0], ["Cs", "4h", 0.1914, 0.6914, 0.5], ["Mn", "2d", 0, 0.5, 0], ["F", "2b", 0, 0, 0.5], ["F", "4g", 0.1537, 0.6537, 0], ["F", "8k", 0.3919, 0.8919, 0.2072]], "relaxed_in": "r²SCAN+U (U = 1.7 eV on Mn)", "starting_structure": "a measured one from the Crystallography Open Database", "slab": {"atoms": 110, "thickness_A": 25.0, "surface_cell": {"a": 8.34, "b": 10.41, "gamma": 90.0}}}, "ground_state": {"method": "r²SCAN+U", "program": "dft", "energy_above_hull_meV_per_atom": 0, "magnetic_order": "ferromagnetic", "kind_of_order_is_decided_in_this_method": false}, "notes_on_the_results": {"notes": ["More than 3.5 Å below the face, neighbouring atoms move 0.5 Å against each other as the slab relaxes, so it may no longer be a piece of this crystal. So its figures are unreliable, and none is given as a value.", "The remaining notes are on the crystal's structure and ground state.", "The magnetic order is undecided, since the lowest states are too close to rank with confidence."], "on_the_method": {"known_error": "None applies, since it gives no value."}}, "run_times": {"this_property": ["The learned potential PET-OMat, first guess at the structure, which DFT may not use (22 atoms): 11 s on 4 vCPUs (AMD EPYC).", "The learned potential PET-OMat, screening and relaxations of candidate slabs, 4 runs: from 1.8 min (at most 96 atoms, 1 face) to 7.4 min (at most 96 atoms, 12 faces) on 16 vCPUs, summing to 15 min.", "r²SCAN+U relaxation in a fixed cell, 6 runs (spin-polarised, cell with vacuum): from 56 s (44 atoms, 6 k-points, 5 steps) to 3.0 min (110 atoms, 4 k-points, 6 steps) on 16 vCPUs, summing to 11 min.", "r²SCAN+U single point, 9 runs (spin-polarised, cell with vacuum): from 20 s (44 atoms, 4 k-points) to 3.0 min (110 atoms, 6 k-points) on 16 vCPUs (AMD EPYC), summing to 11 min.", "r²SCAN+U single point, 3 runs (22 atoms, spin-polarised): from 18 s (36 k-points) to 28 s (40 k-points) on 4 vCPUs (AMD EPYC), summing to 68 s.", "r²SCAN+U single point with band energies, 3 runs (spin-polarised, cell with vacuum): from 2.1 min (66 atoms, 12 k-points, bands at 16 k-points) to 6.6 min (110 atoms, 6 k-points, bands at 17 k-points) on 16 vCPUs (AMD EPYC), summing to 11 min.", "r²SCAN+U single point with band energies (22 atoms, 16 k-points, bands at 1 k-point, spin-polarised): 18 s on 4 vCPUs (AMD EPYC).", "HSE06 single point (22 atoms, 16 k-points, spin-polarised): 40 s on 16 vCPUs (AMD EPYC).", "HSE06 single point, 2 runs (44 atoms, 4 k-points, spin-polarised, cell with vacuum): 87 s to 2.0 min each on 16 vCPUs (AMD EPYC).", "Together these used 14 vCPU-hours.", "These runs were for 3 cuts of its faces together."]}}